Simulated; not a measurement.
{"formula": "Au6Zn5Al", "space_group": "C2/m", "property": "electric field gradients and quadrupole couplings", "method": {"name": "r²SCAN", "program": "dft", "known_error": "These runs use's own PAW data, which differ from the ground state's."}, "notes": ["The gradients are for atoms at rest. Vzz is the tensor's principal value of largest size. A coupling is the size of eQVzz/h, for the isotope's tabulated quadrupole moment Q (Stone, IAEA, INDC(NDS)-0833, 2021). A site's number counts its element's sites in the structure's order.", "Spin–orbit coupling is left out, which can move the gradients at and beside Au. In our tests it moved some heavy elements' by next to nothing, and Bi's in Bi₂Se₃ by over half."], "caution": "Some of these results are doubtful; see the notes after them.", "values": {"sites": {"Au1": {"Vzz_1e21_V_per_m2": 4.35, "asymmetry": 0.72, "Vzz_axis": "at 53° to its shortest bond (to Al)", "isotope": "197Au", "quadrupole_coupling_size_MHz": 57.6, "highest_NQR_line_MHz": 31.2}, "Au2": {"Vzz_1e21_V_per_m2": 2.1, "asymmetry": 0.41, "Vzz_axis": "at 61° to its shortest bond (to Al)", "isotope": "197Au", "quadrupole_coupling_size_MHz": 27.8, "highest_NQR_line_MHz": 14.3}, "Zn1": {"Vzz_1e21_V_per_m2": 0.72, "asymmetry": 0.92, "isotope": "67Zn", "quadrupole_coupling_size_MHz": 2.12, "highest_NQR_line_MHz": 0.569}, "Zn2": {"Vzz_1e21_V_per_m2": null}, "Zn3": {"Vzz_1e21_V_per_m2": -0.37, "asymmetry": 0.7, "isotope": "67Zn", "quadrupole_coupling_size_MHz": 1.08, "highest_NQR_line_MHz": 0.3}, "Al": {"Vzz_1e21_V_per_m2": -0.28, "asymmetry": 0.8, "isotope": "27Al", "quadrupole_coupling_size_MHz": 0.989, "highest_NQR_line_MHz": 0.27}}}, "structure": {"cell": {"a": 14.111, "b": 6.236, "c": 4.496, "beta": 108.02}, "sites": [["Au", "4g", 0, 0.2548, 0], ["Au", "8j", 0.1634, 0.2524, 0.6275], ["Zn", "2c", 0, 0, 0.5], ["Zn", "4i", 0.1676, 0, 0.1318], ["Zn", "4i", 0.3284, 0, 0.8654], ["Al", "2d", 0, 0.5, 0.5]], "relaxed_in": "r²SCAN", "starting_structure": "a calculated one from the Alexandria database"}, "ground_state": {"method": "r²SCAN", "program": "dft", "energy_above_hull_meV_per_atom": 20, "magnetic_order": "none"}, "notes_on_the_results": {"notes": ["In 10²¹ V/m², Vzz comes out as −0.22 (asymmetry 0.47) at Zn2. That isn't given as a value, since it changes much with the k-points.", "At Au1, a coarser mesh of k-points changes the gradient by 13%.", "At Au2, a coarser mesh of k-points changes the gradient by 17%.", "By Löwdin's projections in the DFT code, Au1's d orbitals hold 9.74 electrons, and dxy + dx²−y² − (dxz + dyz)/2 − dz² is 0.00, with z along the axis of Vzz; Au2's d orbitals hold 9.76 electrons, and dxy + dx²−y² − (dxz + dyz)/2 − dz² is 0.00, with z along the axis of Vzz. These counts move charge from anions to cations, so they compare only between sites with like neighbours, and to about 0.03 electron. A positive imbalance makes Vzz more positive, but uneven p orbitals, which aren't counted, often outweigh it.", "The gradient at Au1 and Au2 is less sure than the known error says. Those of linear gold(I) were 11 to 38% too small, and those of square-planar gold(III) up to 1.9 mm/s off, most of all where the measured one is near zero.", "At Zn1, Zn3 and Al, a coarser mesh of k-points may change the gradient by up to a quarter, or by 0.04 × 10²¹ V/m² where it is small.", "Where the asymmetry is near 1, Vzz's sign and axis say little."]}, "run_times": {"this_property": ["r²SCAN single point with electric field gradients (12 atoms, 960 k-points): 2.9 min on 4 vCPUs (Intel Xeon).", "r²SCAN single point with electric field gradients on a coarser k-mesh as a check (12 atoms, 480 k-points): 83 s on 4 vCPUs (Intel Xeon).", "r²SCAN single point (12 atoms, 480 k-points): 22 s on 16 vCPUs (AMD EPYC).", "Together these used 23 vCPU-minutes."]}}